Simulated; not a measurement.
{"formula": "LaPt4Zn", "space_group": "Cmmm", "property": "optical response and colour of a metal", "method": {"name": "r²SCAN", "program": "dft", "known_error": "In our tests on 21 metals, its reflectance near 633 nm missed the measured one by 4 percentage points in the median, but by 19 to 28 in copper, TiN and AuAl₂, and in an earlier test by 38 in VN."}, "notes": ["The spectrum is that of independent particles, without local fields or spin–orbit coupling. The free electrons' damping isn't calculated, but taken as 0.1 eV. The transitions between bands are smeared by 0.1 eV, and their lifetimes, which would smooth peaks and dips, are left out.", "A reflectance is a flat surface's at normal incidence, and the colour is that of its mirror reflection in daylight. They and ε are means over polarisations. The film is free-standing and has that mean ε, and the sunlight is AM1.5G. The sphere is far smaller than the wavelength, and a value for a range is a mean over photon energy.", "r²SCAN misplaces the f levels of La, so the transitions from or to them are unreliable.", "The lowest plasmon is taken as the first energy at which ε₁ rises through zero with an ε₂ under 2, or under 5 if that zero is sharp."], "caution": "The crystal's structure or ground state is in some doubt; see the notes after the results.", "structure": {"cell": {"a": 5.534, "b": 8.949, "c": 4.432}, "sites": [["La", "2a", 0, 0, 0], ["Pt", "4f", 0.25, 0.25, 0.5], ["Pt", "4i", 0, 0.3345, 0], ["Zn", "2c", 0.5, 0, 0.5]], "relaxed_in": "r²SCAN", "starting_structure": "a guess, made by putting other elements into another crystal's structure, and relaxing or resizing it with learned potentials"}, "values": {"unscreened_plasma_energy_of_free_electrons_eV": 5.27, "least_unscreened_plasma_energy_over_polarisations_eV": 4.6, "polarisation_of_plasmon_and_onset": "along c", "lowest_plasmon_eV": null, "interband_onset_eV": null, "reflectance_percent": {"450 nm": 56, "550 nm": 57, "633 nm": 57, "650 nm": 57}, "permittivity_at_633_nm": {"ε1": -0.87, "ε2": 22}, "interband_ε2": {"0.5 eV": 16, "0.75 eV": 38, "1 eV": 35, "1.25 eV": 28, "1.5 eV": 24, "2 eV": 21, "3 eV": 14, "5 eV": 6.9}, "plasmonic_quality_−ε1/ε2_at_633_nm": 0.04, "colour_CIELAB": {"L*": 80, "a*": 0, "b*": 1, "C*": 1}, "sunlight_absorbed_by_an_opaque_piece_percent": 40, "daylight_through_a_10_nm_film_percent": 22, "width_of_hyperbolic_range_eV": 0.0, "absorption_of_a_small_sphere_in_water_um2_per_um3": {"400 to 700 nm": 15, "700 to 1350 nm": 4.9}, "mean_interband_ε2_from_800_to_2500_nm": 30}, "ground_state": {"method": "r²SCAN", "program": "dft", "energy_above_hull_meV_per_atom": 0, "magnetic_order": "none"}, "notes_on_the_results": {"notes": ["The DFT code found the electrons' ground state again for the spectrum, with its own PAW datasets, at the structure that an earlier build had relaxed. The spectrum's ε₁ includes, at each photon energy, the part from the empty bands above those that are summed, and from the atoms' cores where their datasets allow that.", "The free electrons' plasma energy is 5.27 eV (5.1 along a, 4.6 along b and 6.0 along c). The plasmon is given for light polarised along c, where the crystal conducts best. That polarisation's ε₁ first rises through zero at 6.32 eV, but with an ε₂ of 3.6 that is too damped to count as a plasmon. With such a loss a zero counts only if its width is under a fifth of its energy, and this one's width is 2.82 eV. That polarisation has no plasmon up to 24 eV.", "Up to 8 eV, the mean ε₂ of the transitions between bands has a local peak of 37 at 0.8 eV. For light polarised along c, the ε₂ of the transitions between bands is already over 1 at 0.3 eV, the lowest energy that is looked at, so no onset is given.", "At 633 nm, by axis, ε is 0.94 + 30i along a, 6.2 + 17i along b and −9.8 + 18i along c. Depending on the polarisation, it reflects 59% along a, 47% along b and 65% along c, a contrast of 18 points.", "The absorption of a small sphere of it in water has no strong, clear peak between 0.5 and 5 eV, but rises to 69 μm² per μm³ by 5 eV. The sphere's plasmon needs ε₁ near −3.5 and a small ε₂.", "From 0.88 eV to 4.32 eV, ε₁ is negative for one polarisation and positive for another, and that is the widest of several such stretches. But to count as hyperbolic it has to be larger in size than ε₂ in both, and no such range is 0.05 eV wide. Within that stretch it comes nearest at 2.48 eV, where ε is −7.5 + 20i along a, 6.4 + 17i along b and −6.7 + 15i along c.", "The remaining notes are on the crystal's structure and ground state.", "Learned potentials relaxed some other structures of this formula and put them higher, and DFT didn't calculate them, so one may still be lower."]}, "run_times": {"this_property": ["r²SCAN single point with independent-particle optics (6 atoms, 576 k-points, 65 empty bands, k·p interpolation between 144 of the k-points): 66 s on 16 vCPUs (Intel Xeon)."]}}